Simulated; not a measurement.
{"formula": "KNaNbCl6", "space_group": "P-31c", "property": "effective masses", "method": {"name": "r²SCAN+rVV10 without spin–orbit coupling or phonons, as the bare bands' conductivity masses, averaged over each edge's carriers at 300 K", "program": "The DFT code and BoltzTraP2 26.3.1"}, "notes": ["A carrier's mass is the harmonic mean over directions.", "The distance to the next band is the least at one k-point, among the states within 0.1 eV of the edge.", "The masses are averaged over magnetic domains.", "A density-of-states mass is that of one band with both spins which would hold as many carriers.", "The moments are held in their order, which a real crystal may have lost at 300 K. Another order, even of nearly the same energy, can halve or double a heavy mass.", "The remaining notes are on the crystal's structure and ground state.", "Without a U, the gap in r²SCAN+rVV10 of a compound with moments on an open d shell can be several times too narrow.", "r²SCAN+rVV10 can choose the wrong magnetic order, or give one to a crystal that really has none."], "caution": "Some of these results are doubtful; see the notes after them.", "values": {"electron_mass_mₑ": 6.0, "electron_masses_by_direction_mₑ": {"in the ab plane": 5.3, "along c": 8.4}, "electron_density_of_states_mass_mₑ": 3.3, "effective_density_of_conduction_states_at_300_K_per_cm3": 1.5e+20, "conduction_bottom_at": "Γ", "distance_to_the_next_conduction_band_of_its_spin_eV": 0.0, "distance_to_the_conduction_bottom_of_the_other_spin_eV": 0.45, "hole_mass_mₑ": 6.8, "hole_masses_by_direction_mₑ": {"in the ab plane": 6.1, "along c": 8.7}, "hole_density_of_states_mass_mₑ": 3.4, "effective_density_of_valence_states_at_300_K_per_cm3": 1.6e+20, "valence_top_at": "M", "distance_to_the_next_valence_band_of_its_spin_eV": 0.0, "distance_to_the_valence_top_of_the_other_spin_eV": 2.56}, "structure": {"cell": {"a": 6.832, "c": 12.67}, "sites": [["K", "2b", 0, 0, 0], ["Na", "2c", "1/3", "2/3", 0.25], ["Nb", "2d", "2/3", "1/3", 0.25], ["Cl", "12i", 0.037, 0.3867, 0.6382]], "relaxed_in": "r²SCAN+rVV10", "starting_structure": "a calculated one from the Alexandria database"}, "ground_state": {"method": "r²SCAN+rVV10", "program": "dft", "energy_above_hull_meV_per_atom": 39, "magnetic_order": "ferromagnetic", "kind_of_order_is_decided_in_this_method": false}, "notes_on_the_results": {"notes": ["The gap of these bands, 0.40 eV, is well under HSE06's, 1.58, so their edges may be other states than the real ones, or have other shapes.", "The remaining notes are on the crystal's structure and ground state.", "The magnetic order is undecided, since the lowest states are too close to rank with confidence.", "A distortion to a lower symmetry strains the crystal by up to 0.5% and shifts atoms by up to 0.03 Å, which is averaged out in the structure that is given."], "on_the_method": {"known_error": "We have no test on magnets or on bands as narrow as its electrons' and holes', whose masses depend strongly on the functional, and whose real carriers often hop as small polarons."}}, "run_times": {"this_property": ["r²SCAN+rVV10 single point with band energies, 5 runs (18 atoms, 75 k-points, spin-polarised): from 24 s (bands at 34 k-points) to 1.7 min (bands at 320 k-points) on 16 vCPUs (Intel Xeon), summing to 5.1 min.", "BoltzTraP2, band interpolation and Boltzmann transport (18 atoms, 8 bands, 178 irreducible k-points): 3 s on 4 vCPUs (Intel Xeon).", "Together these used 82 vCPU-minutes."]}}